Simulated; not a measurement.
{"formula": "Bi6Ti3WO18", "space_group": "P1", "property": "refractive index and optical absorption", "method": {"name": "r²SCAN by independent particles, moved to HSE06's gap, without excitons, local fields, phonons or spin–orbit coupling", "program": "dft", "known_error": "In our tests on 54 crystals with direct gaps over 1.2 eV, it missed the refractive index measured below the gap by 3% on average, while Abbe numbers were about a quarter too high, and absorption near the edge was often only half the measured."}, "notes": ["If p, d or f levels of Bi and W form a band edge, spin–orbit coupling mixes them, which can brighten a weak or forbidden transition, though not one that parity forbids, and can shrink the spread between polarisations.", "The onsets share the error of HSE06's gap. In our tests on 25 oxides of early transition metals to which it gave 2 to 4 eV, HSE06 missed the measured gap, mostly an edge of absorption, by 0.4 eV on average, and was usually too wide.", "Coordinates of k are in the reciprocal axes of the conventional cell."], "caution": "Some of these results are doubtful; see the notes after them.", "values": {"refractive_index_at_long_wavelengths": 2.38, "electronic_permittivity": 5.68, "refractive_index_at_589_nm": 2.47, "refractive_index_at_589_nm_by_polarisation": {"at 37° from c": 2.44, "at 33° from b": 2.47, "at 6° from a": 2.51}, "birefringence_at_long_wavelengths": 0.056, "birefringence_at_589_nm": 0.067, "abbe_number": 21, "onset_of_direct_absorption_at_1_per_μm_eV": 4.04, "onset_above_band_gap_eV": 0.49, "onset_of_direct_absorption_at_10_per_μm_eV": 4.45, "direct_absorption_at_589_nm_per_μm": 0, "efficiency_of_an_ideal_solar_cell_0.5_μm_thick_by_direct_absorption_percent": 0.2}, "structure": {"cell": {"a": 5.373, "b": 5.421, "c": 12.895, "alpha": 89.83, "beta": 78.21, "gamma": 90}, "sites": [["Bi", "1a", 0, 0, 0], ["Bi", "1a", 0.0567, 0.4991, 0.7978], ["Bi", "1a", 0.3122, 0.501, 0.387], ["Bi", "1a", 0.4601, 0.4882, 1.0023], ["Bi", "1a", 0.5986, -0.0168, 0.7968], ["Bi", "1a", 0.7931, 0.9954, 0.3849], ["Ti", "1a", 0.3756, 0.0513, 0.2213], ["Ti", "1a", 0.705, 0.5384, 0.5743], ["Ti", "1a", 0.8837, 0.5477, 0.222], ["W", "1a", 0.2075, 0.0495, 0.575], ["O", "1a", 0.0083, 0.8006, 0.5386], ["O", "1a", 0.0698, 0.0593, 0.7163], ["O", "1a", 0.0792, 0.287, 0.267], ["O", "1a", 0.1332, 0.7889, 0.2675], ["O", "1a", 0.2731, 0.2633, 0.9012], ["O", "1a", 0.2907, 0.7648, 0.9002], ["O", "1a", 0.3545, 0.0924, 0.4117], ["O", "1a", 0.3978, 0.0603, 0.0836], ["O", "1a", 0.4063, 0.3552, 0.5812], ["O", "1a", 0.4865, 0.8639, 0.5806], ["O", "1a", 0.5734, 0.3615, 0.239], ["O", "1a", 0.6662, 0.8619, 0.2383], ["O", "1a", 0.699, 0.5808, 0.7154], ["O", "1a", 0.7143, 0.5926, 0.411], ["O", "1a", 0.7762, 0.2651, 0.8999], ["O", "1a", 0.7934, 0.7679, 0.9001], ["O", "1a", 0.946, 0.2905, 0.5419], ["O", "1a", 0.9983, 0.5491, 0.0844]], "relaxed_in": "r²SCAN", "starting_structure": "a calculated one from the Materials Project"}, "ground_state": {"method": "r²SCAN", "program": "dft", "energy_above_hull_meV_per_atom": 0, "magnetic_order": "none"}, "notes_on_the_results": {"notes": ["Every transition is moved up by 0.94 eV, which makes the least direct gap 3.75 eV, as in HSE06. The band gap in HSE06 is 3.55 eV, and without phonons nothing is absorbed between the two.", "The transition across r²SCAN's least direct gap, at a point near k = (0.11, 0.01, 0.12), is weak: its Kane energy 2|p|²/m is 0.05 eV, as a mean over polarisations. The first transition at that point whose mean Kane energy is 1 eV or more lies 1.16 eV higher.", "Some polarisation reaches 1 per μm at 3.77 eV, and at 4.24 eV all of them do, a spread of 0.47 eV. The first polarisation lies at 34° from a and the last nearly perpendicular to the ab plane, 84° apart.", "Up to 11 eV, the mean ε₂, smoothed by 0.1 eV, has a peak of 8.5 at 5.7 eV.", "Spin–orbit coupling, which is left out, narrows the least direct gap by 0.08 eV, and may move the onsets by as much.", "The remaining notes are on the crystal's structure and ground state.", "Without spin–orbit coupling, a wide gap in r²SCAN of an oxide of Bi is typically within about 10% of the measured edge of absorption."]}, "run_times": {"this_property": ["HSE06 single point with band energies (28 atoms, 30 k-points, bands at 10 k-points): 4.2 min on 16 vCPUs (Intel Xeon).", "r²SCAN single point with independent-particle optics, 2 runs (28 atoms, 48 k-points): 40 s (1 k-point for the optics, 63 empty bands) and 9.1 min (101 empty bands, k·p interpolation between the k-points) on 16 vCPUs (AMD EPYC).", "Together these used 3.7 vCPU-hours."]}}